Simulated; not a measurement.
{"formula": "ZnTaO3F", "space_group": "P-1", "property": "point defect", "of": {"defect": "Eu on Zn's site"}, "method": {"name": "HSE06 supercell at one k-point, with the atoms held where r²SCAN left them after a search in PBEsol, and corrected for its size", "program": "VASP 6.6.1, with our DFT code for the band gap and the permittivities, and pydefect 0.10.1 for the correction", "known_error": "Levels of a 4f shell weren't checked against measurement, but in r²SCAN Eu's lay 1.1 and 2.9 eV nearer the valence band, in two crystals, than an empirical model of spectra puts them."}, "notes": ["Charges from +5 to −1 were calculated, in a supercell of 72 atoms whose images lie 9.9 Å apart. There, at one mean-value k-point, away from Γ, VASP relaxed 27 defect structures with PBEsol, and then, with r²SCAN, the best at each charge that the defect held. A relaxation stops, often at its first step in the second functional, once it is predicted to gain under 4 meV more in the first or 8 meV in the second, and that gain is counted. One that runs out of steps may have up to 50 meV left. The size correction (after Kumagai and Oba) uses a static permittivity of 8.0 to 17.6 by axis.", "Each charge's spin was set by Hund's rule. Only the nearest neighbours are listed, so longer bonds may be left out.", "The remaining notes are on the crystal's structure and ground state.", "In a wide-gap oxide of Ti, V, Nb, Ta, Mo or W, the gap in r²SCAN is typically 0 to 15% below the measured edge of absorption, by our tests."], "caution": "Some of these results are doubtful; see the notes after them.", "structure": {"cell": {"a": 3.788, "b": 6.655, "c": 6.503, "alpha": 69.05, "beta": 88.51, "gamma": 87.3}, "sites": [["Zn", "2i", 0.1253, 0.3488, 0.2076], ["Ta", "2i", 0.2494, 0.1603, 0.7856], ["O", "2i", 0.212, 0.384, 0.9021], ["O", "2i", 0.2431, 0.3097, 0.4955], ["O", "2i", 0.2504, 0.9191, 0.1417], ["F", "2i", 0.2679, 0.8665, 0.739]], "relaxed_in": "r²SCAN", "starting_structure": "a calculated one from the Open Quantum Materials Database"}, "values": {"host_band_gap_eV": 5.98, "stable_charges": [2, 1, 0], "transition_levels": [{"charges": "+2/+1", "above_valence_band_eV": 0.07, "below_conduction_band_eV": 5.91}, {"charges": "+1/0", "above_valence_band_eV": 4.0, "below_conduction_band_eV": 1.98}]}, "ground_state": {"method": "r²SCAN", "program": "our DFT code", "energy_above_hull_meV_per_atom": 33, "magnetic_order": "none"}, "notes_on_the_results": {"notes": ["VASP then ran HSE06 on three of the defect's structures and on the perfect cell, with the atoms held. Those are the states that were stable in r²SCAN or might become so, with any other spin that lay lowest in PBEsol but that neither of the two could hold, and the hybrid hasn't tested any other charge. The valence-band top is the perfect cell's highest level, moved by r²SCAN's step from its k-point to the true top, and the gap of 6.0 eV is HSE06's by our DFT code. These values leave out spin–orbit coupling, which narrows the ground state's gap by 0.02 eV.", "As the Fermi level rises through the gap, the defect's charge goes from +2 to +1, then 0. (+2/+1) lies 0.07 eV above the valence-band top and 5.91 eV below the conduction-band bottom. (+1/0) lies 4.00 eV above the valence-band top and 1.98 eV below the conduction-band bottom. No negative state was found to be stable in the gap.", "Counting from the valence-band top, the study from r²SCAN's energies, in the same gap, has (+2/+1) at 0.85 eV; (+1/0) at 3.72 eV.", "At a charge of +1, with six unpaired electrons and 99% of the atoms' spin on one Eu, it has 3 O at 2.11 to 2.37 Å and 2 F at 2.33 Å, where Zn had 3 O at 1.86 to 2.06 Å and 1 F at 2.05 Å, and lies 0.4 Å off the site. At a charge of 0, with seven unpaired electrons and 98% of the atoms' spin on one Eu, it has 4 O at 2.21 to 2.69 Å and 2 F at 2.35 to 2.41 Å, where Zn had 3 O at 1.86 to 2.06 Å and 1 F at 2.05 Å, and lies 0.3 Å off the site. At a charge of +2, with five unpaired electrons and 85% of the atoms' spin on one Eu, it has 4 O at 2.09 to 2.48 Å and 2 F at 2.26 to 2.36 Å, where Zn had 3 O at 1.86 to 2.06 Å and 1 F at 2.05 Å, and lies 0.4 Å off the site, and 3 Zn atoms have moved 0.9 Å off their sites.", "At a charge of +2, HSE06 leaves a force of 2.3 eV/Å, net of any in the perfect cell, on an atom, so that state might gain up to some tenths of an eV by relaxing.", "Where Eu has a partly filled d or f shell, its levels are less sure, since its structures and spins come from semilocal functionals, and a hybrid too can misplace such a shell. Spin–orbit coupling is left out, though it is strong in the f shell of Eu. That near the valence-band top, and at so high a charge, (+2/+1) may not lie in the gap at all, given the error of the correction for the cell's size.", "In the study in r²SCAN, the last hole at a charge of +2 is bound hardly more deeply, if at all, than one that traps itself in the perfect crystal, which gains 0.71 eV with its self-interaction avoided. So it may belong or pass to the host, and that charge may not be stable. In such a compound of Ta, HSE06's gap may be too wide as well as too narrow, and the levels' depths err with it."]}, "run_times": {"this_property": ["Our DFT code, r²SCAN single point (12 atoms, 54 k-points): 10 s on 4 vCPUs (AMD EPYC).", "Our DFT code, HSE06 single point with band energies (12 atoms, 45 k-points, bands at 8 k-points): 94 s on 16 vCPUs (AMD EPYC).", "Our DFT code, r²SCAN single point with band energies (12 atoms, 128 k-points, bands at 4 k-points): 14 s on 4 vCPUs (AMD EPYC).", "Our DFT code, r²SCAN DFPT Γ-point phonons, permittivity and Born charges with their ground state (12 atoms, 54 k-points, further k-points of its own for the field's response): 24 s on 16 vCPUs (AMD EPYC).", "pydefect, finite-size charge corrections, 31 runs: 2 to 4 s each on 4 vCPUs, summing to 79 s.", "Its runs, timed or not, include those on the perfect crystal, and the semilocal search for the defect's structures."]}}